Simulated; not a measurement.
{"formula": "YCrO4F", "space_group": "C2/m", "property": "dielectric response", "method": {"name": "r²SCAN perturbation theory, at 0 K", "program": "dft", "known_error": "In our tests against measurements, in r²SCAN, electronic permittivities under 5, in transition metals' compounds, were typically 10% off (4 crystals), and static ones under 20 were 4% off (85, mostly measured at room temperature)."}, "notes": ["The indices and the reflectance, at normal incidence, hold well below the gap and above the vibrations, and the polarisability is by Clausius and Mossotti's relation. A single permittivity is a mean over directions, and the single index and the reflectance follow from the mean electronic permittivity. The principal indices are listed lowest first, and the birefringence is their spread.", "Tensors have x along a and y in the plane of a and b, and a Born tensor is that of the atom at its site's listed position, with a row for each direction of the field. An element's sites are numbered in the structure's order.", "The listed frequencies are harmonic, at Γ and transverse, with each degenerate set given once. Stability away from Γ wasn't calculated.", "The remaining notes are on the crystal's structure and ground state.", "In a chromate or an alkali metal's vanadate, the gap in r²SCAN can be too wide, as four were by 15 to 23% in our tests."], "values": {"static_permittivity": 8.4, "electronic_permittivity": 3.29, "ionic_permittivity": 5.1, "refractive_index": 1.82, "principal_refractive_indices": [1.793, 1.794, 1.858], "birefringence": 0.065, "reflectance_below_the_gap": 0.084, "electronic_polarisability_Å3_per_formula_unit": 10.8, "static_permittivity_tensor": [[8.67, 0, -0.49], [0, 8.13, 0], [-0.49, 0, 8.39]], "electronic_permittivity_tensor": [[3.28, 0, -0.11], [0, 3.21, 0], [-0.11, 0, 3.39]], "born_charges_e": [{"site": "Y", "mean": 4.5, "tensor": [[4.69, 0, 0.28], [0, 4.28, 0], [-0.1, 0, 4.52]]}, {"site": "Cr", "mean": 3.37, "tensor": [[3.38, 0, -0.37], [0, 3.21, 0], [-0.15, 0, 3.51]]}, {"site": "O1", "mean": -1.45, "tensor": [[-0.48, 0, -0.17], [0, -0.48, 0], [-0.38, 0, -3.37]]}, {"site": "O2", "mean": -1.46, "tensor": [[-3.3, 0, -0.62], [0, -0.43, 0], [-0.26, 0, -0.63]]}, {"site": "O3", "mean": -1.81, "tensor": [[-1.17, 0.88, 0.63], [0.84, -2.88, -1.01], [0.69, -0.72, -1.38]]}, {"site": "F", "mean": -1.34, "tensor": [[-1.94, 0, -0.38], [0, -0.82, 0], [-0.49, 0, -1.27]]}], "infrared_active_frequencies_cm-1": [64, 144, 171, 180, 182, 203, 261, 319, 336, 361, 362, 380, 397, 478, 837, 891, 977, 1009], "permittivity_that_each_adds": [0.0, 0.16, 1.09, 1.07, 0.81, 0.02, 0.34, 0.45, 0.0, 0.01, 0.09, 0.25, 0.02, 0.08, 0.31, 0.16, 0.08, 0.15], "other_optical_frequencies_cm-1": [57, 96, 99, 120, 138, 148, 158, 218, 232, 259, 333, 334, 366, 395, 397, 425, 455, 890, 919, 967, 988], "highest_polar_longitudinal_frequency_cm-1": 1080}, "structure": {"cell": {"a": 9.204, "b": 7.156, "c": 6.625, "beta": 106.63}, "sites": [["Y", "4i", 0.2046, 0, 0.1053], ["Cr", "4i", 0.3499, 0, 0.7225], ["O", "4i", 0.2594, 0, 0.476], ["O", "4i", 0.4697, 0, 0.2462], ["O", "8j", 0.1983, 0.3185, 0.153], ["F", "4i", 0.0143, 0, 0.8197]], "relaxed_in": "r²SCAN", "starting_structure": "a calculated one from the Alexandria database"}, "ground_state": {"method": "r²SCAN", "program": "dft", "energy_above_hull_meV_per_atom": 4, "magnetic_order": "none"}, "notes_on_the_results": {"notes": ["Of the 5.10 that the ions add to the mean permittivity, 1.09 comes from the vibration at 171 cm⁻¹ (kinetic energy 35% Y, 35% O, 15% Cr and 15% F), 1.07 from that at 180 cm⁻¹ (51% Y, 27% O and 21% Cr) and 0.81 from that at 182 cm⁻¹ (57% F, 26% Y and 16% O). The lowest vibration that adds 0.1 or more is at 144 cm⁻¹ (76% O and 11% F), and adds 0.16. The polar vibrations' mean frequency, weighted by what each adds and taken over inverse squares, is 209 cm⁻¹.", "The lowest optical vibration's kinetic energy is 77% F and 17% O, and the highest one's 69% O and 30% Cr.", "The structure's symmetry forbids piezoelectricity."]}, "run_times": {"this_property": ["r²SCAN DFPT Γ-point phonons, permittivity and Born charges with their ground state (14 atoms, 75 k-points, further k-points of its own for the field's response): 5 s on one H100 GPU."]}}